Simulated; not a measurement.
{"formula": "AlH3", "space_group": "Fd-3m", "property": "electric field gradients and quadrupole couplings", "method": {"name": "r²SCAN", "program": "dft", "known_error": "In our tests on 74 crystals, 83 quadrupole couplings of various elements lay typically 10% from the measured ones, and within 25% four times in five, though small ones can be far off."}, "notes": ["The gradients are for atoms at rest. Vzz is the tensor's principal value of largest size. A coupling is the size of eQVzz/h, for the isotope's tabulated quadrupole moment Q (Stone, IAEA, INDC(NDS)-0833, 2021).", "Our tests had no ²H.", "The remaining notes are on the crystal's structure and ground state.", "A real form can lie above another if it is made at high pressure or temperature. DFT can also misrank two forms, as r²SCAN puts rutile above anatase, and hcp Co above bcc.", "The gap in r²SCAN is typically 20 to 30% too narrow, by our tests."], "values": {"sites": {"Al": {"Vzz_1e21_V_per_m2": 0.065, "asymmetry": 0.0, "Vzz_axis": "along ⟨111⟩", "isotope": "27Al", "quadrupole_coupling_size_MHz": 0.231, "highest_NQR_line_MHz": 0.069}, "H": {"Vzz_1e21_V_per_m2": 1.28, "asymmetry": 0.19, "isotope": "2H", "quadrupole_coupling_size_MHz": 0.088, "highest_NQR_line_MHz": 0.07}}}, "structure": {"origin_choice": 2, "cell": {"a": 9.003}, "sites": [["Al", "16c", 0, 0, 0], ["H", "48f", 0.3191, 0.125, 0.125]], "relaxed_in": "r²SCAN", "starting_structure": "a calculated one from the Materials Project"}, "ground_state": {"method": "r²SCAN", "program": "dft", "energy_above_hull_meV_per_atom": 10, "magnetic_order": "none"}, "notes_on_the_results": {"notes": ["Among the atoms of Al, Vzz lies along 4 different directions.", "By Löwdin's projections, Al's p orbital along the axis of Vzz holds 0.56 electrons, and the two across it 0.51 each on average. These counts move charge from anions to cations, so they compare only between sites with like neighbours, and to about 0.03 electron. In our tests an imbalance of under 0.2 electron followed the gradient poorly.", "The remaining notes are on the crystal's structure and ground state.", "The crystal lies 10 meV per atom above another structure of this formula, one from the Materials Project in space group R-3c."]}, "run_times": {"this_property": ["r²SCAN single point with electric field gradients (16 atoms, 6×6×6 k-mesh): 3 s on 4 vCPUs (AMD EPYC).", "r²SCAN single point (16 atoms, 6×6×6 k-mesh): 3 s on 4 vCPUs (AMD EPYC).", "Together these used 24 vCPU-seconds."]}}